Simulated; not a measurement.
{"formula": "BaCuCr2O8", "space_group": "P-1", "property": "magnetic ground state among collinear orders", "method": {"name": "r²SCAN+U (U = 3 eV on Cu and 1 eV on Cr)", "program": "dft", "known_error": "It can choose the wrong order, or give one to a crystal that really has none, and on three antiferromagnets of divalent Cu in our tests, r²SCAN with a U made the strongest coupling 1.3 to 1.9 times the measured one. Its competing phases and elements may have used one too. Put on one zero, their energies agreed within 0.13 meV per atom in nine of ten, but about one magnetic run in fifty ended in another state."}, "notes": ["The moments are spins alone, and a site's is that within a sphere whose radius is about 0.4 of its atom's shortest bond.", "A label such as O1 counts that element's sites, in the structure's order.", "In our tests on ten oxides and oxychlorides of divalent Cu, the gap in r²SCAN with a U missed measured ones by 0.4 eV on average, and was from 1.0 too narrow to 0.4 too wide.", "With a U, an order of the d orbitals can distort a crystal far more than it really does."], "caution": "Some of these results are doubtful; see the notes after them.", "values": {"magnetic_order": "ferromagnetic", "kind_of_order_is_decided_in_this_method": false, "net_moment_μB_per_formula_unit": 1.0, "magnetisation_T": 0.073, "site_moments_μB": {"Cu": 0.73, "O1": 0.04, "O2": 0.05}, "list_of_orders": [{"order": "parallel spins", "energy_meV_per_magnetic_atom": 0}, {"order": "spins opposed in none of the Cu–Cu pairs at 4.96 Å, none at 4.99 Å and all at 7.79 Å", "energy_meV_per_magnetic_atom": 0.0}, {"order": "spins opposed in none of the Cu–Cu pairs at 4.96 Å, all at 4.99 Å and none at 7.79 Å", "energy_meV_per_magnetic_atom": 0.3}, {"order": "spins opposed in none of the Cu–Cu pairs at 4.96 Å, all at 4.99 Å and all at 7.79 Å", "energy_meV_per_magnetic_atom": 0.3}, {"order": "spins opposed in all of the Cu–Cu pairs at 4.96 Å, all at 4.99 Å and none at 7.79 Å", "energy_meV_per_magnetic_atom": 0.8}]}, "structure": {"cell": {"a": 4.96, "b": 4.991, "c": 7.788, "alpha": 88.65, "beta": 71.93, "gamma": 62.09}, "sites": [["Ba", "1a", 0, 0, 0], ["Cu", "1g", 0, 0.5, 0.5], ["Cr", "2i", 0.4969, 0.2611, 0.7303], ["O", "2i", 0.1468, 0.7479, 0.3373], ["O", "2i", 0.2225, 0.5376, 0.6596], ["O", "2i", 0.3578, 0.3293, 0.9544], ["O", "2i", 0.4665, 0.0686, 0.3226]], "relaxed_in": "r²SCAN+U (U = 3 eV on Cu and 1 eV on Cr)", "starting_structure": "a calculated one from the Alexandria database"}, "ground_state": {"method": "r²SCAN+U", "program": "dft", "energy_above_hull_meV_per_atom": 35}, "notes_on_the_results": {"notes": ["By their coarse meshes of k-points, the list's energies can be several meV off.", "The lowest orders that were compared lie within 1 meV per magnetic atom of each other, so in this method the crystal would order only below about 10 K, if at all, unless other pairs of spins couple more strongly.", "The crystal's relaxation began in space group R-3 with 12 atoms in the primitive cell, and didn't keep that symmetry.", "The magnetic order is undecided, since the lowest states are too close to rank with confidence. One of them has opposed spins and no net moment, and the values are for another.", "This is the lowest state found from ten collinear starts. The list's distances and energies, per Cu, are from rougher runs with fewer k-points, on the structure relaxed from parallel spins. With the full k-points, and relaxed only where that promised a gain, the best other state lies within 0.1 meV per Cu of it. In the rougher runs, an opposed order at +0.8 meV per Cu has a gap in r²SCAN+U that is 0.15 eV wider than parallel spins'. The list leaves out further states, from +0.8 up.", "The electrons with a U may settle in several states, and this is the lowest that a search found in this cell. The orbitals with a U have less symmetry than the starting structure, and the atoms were free to follow. A run that starts from free atoms' orbitals, with high parallel spins, ends instead in a metal. That lies 26 meV per atom above the lowest state that a search of the orbitals finds, with both on a starting guess that a learned potential had relaxed and DFT hadn't."]}}